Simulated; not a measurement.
{"formula": "ScAgAs2", "space_group": "P4/nmm", "property": "relaxed structure and formation energy", "method": {"name": "r²SCAN", "program": "dft", "known_error": "On compounds other than oxides and halides in our tests, it missed measured formation enthalpies by 0.06 eV per atom and volumes by 1.6% on average. Its competing phases and elements may have used any of our builds. Put on one zero, their energies agreed within 0.13 meV per atom in nine of ten, but about one magnetic run in fifty ended in another state."}, "notes": ["The hull is built from a list of measured and predicted phases of these elements, in the same method. Most of those were relaxed by a learned potential and then loosely by DFT, which in a few left the potential's cell as it was.", "In our tests the cohesive energies of 22 transition metals missed by 0.4 eV per atom on average, and a compound carries its elements' errors in proportion.", "The states at the Fermi level are averaged over about 0.1 eV.", "A label such as As1 counts that element's sites, in the structure's order.", "The formation energy is relative to hcp Sc (ferromagnetic in r²SCAN, unlike the real metal; the moments lower that metal by about 40 meV per Sc atom), fcc Ag and black As (not its usual form).", "Our list of phases has no other structure of this formula, so none was compared."], "values": {"formation_energy_eV_per_atom": -0.684, "energy_above_hull_meV_per_atom": 112, "cohesive_energy_eV_per_atom": 3.84, "band_gap_eV": 0.0, "states_at_fermi_level_per_eV_per_atom": 0.25, "unenhanced_sommerfeld_coefficient_mJ_per_K2_per_mol_of_atoms": 0.59, "density_g_per_cm3": 6.71, "volume_Å3_per_atom": 18.71, "magnetic_order": "none", "dimensions_of_bonding": 3, "is_polar": false, "nearest_neighbours_Å": {"Ag–Ag": 2.71, "As–As": 2.71, "Ag–As": 2.78, "Sc–As": 2.84}, "neighbours": {"Sc": "8 As (4 at 2.84 and 4 at 2.94 Å)", "Ag": "4 Ag at 2.71 Å and 4 As at 2.78 Å", "As1": "4 As at 2.71 Å and 4 Sc at 2.94 Å", "As2": "4 Ag at 2.78 Å and 4 Sc at 2.84 Å"}, "shortest_distances_of_other_pairs_Å": {"Sc–Ag": 3.45, "Sc–Sc": 3.83}, "lowest_mixture_of_other_formulas": [{"formula": "ScAs", "space_group": "Fm-3m", "share_of_atoms": 0.5, "formation_energy_eV_per_atom": -1.593, "structure_is_from": "the Materials Project"}, {"formula": "Ag", "share_of_atoms": 0.25}, {"formula": "As", "share_of_atoms": 0.25}], "energy_above_that_mixture_meV_per_atom": 112}, "structure": {"origin_choice": 2, "cell": {"a": 3.834, "c": 10.183}, "sites": [["Sc", "2c", 0.25, 0.25, 0.2817], ["Ag", "2a", 0.75, 0.25, 0], ["As", "2b", 0.75, 0.25, 0.5], ["As", "2c", 0.25, 0.25, 0.8019]], "relaxed_in": "r²SCAN", "before_relaxation": {"source": "a guess, made by putting other elements into a known structure and scaling its cell", "space_group": "P4/nmm", "origin_choice": 2, "cell": {"a": 3.907, "c": 9.929}, "sites": [["Sc", "2c", 0.25, 0.25, 0.2624], ["Ag", "2a", 0.75, 0.25, 0], ["As", "2b", 0.75, 0.25, 0.5], ["As", "2c", 0.25, 0.25, 0.8391]]}}, "notes_on_the_results": {"notes": ["DFT reaches this structure both by itself and after a learned potential has taken the relaxation's first steps. No distortion of lower symmetry was looked for, except any that an order of spins or orbitals brings, so the crystal may be unstable against one.", "Through its 8 As, Sc shares faces with 4 Sc, edges with 4 Sc and 4 Ag, and corners with 4 Sc and 8 Ag. Through its 4 As, Ag shares edges with 4 Sc and 4 Ag, and corners with 8 Sc and 4 Ag (Ag–As–Ag 87°).", "No lower state came from starting with parallel spins.", "Its electrons could fill whole bands, but these overlap the next by at least 0.72 eV."]}, "run_times": {"relaxation_and_ground_state": ["The learned potential PET-MAD, first guess at the structure, which DFT may not use (8 atoms): 13 s on 4 vCPUs (AMD EPYC).", "r²SCAN single point, 6 runs (8 atoms): from 9 s (256 k-points, light settings) to 17 s (256 k-points, spin-polarised, light settings) on 4 vCPUs (AMD EPYC), summing to 79 s.", "r²SCAN relaxation, 2 runs (8 atoms): 13 s (100 k-points, 5 steps) and 20 s (256 k-points, 6 steps) on 4 vCPUs (AMD EPYC).", "r²SCAN relaxation (8 atoms, 588 k-points, 4 steps): 8 s on 16 vCPUs (AMD EPYC).", "r²SCAN single point with band energies, 2 runs (8 atoms, 300 k-points): 14 s (bands at 36 k-points) and 17 s (bands at 156 k-points) on 4 vCPUs (AMD EPYC).", "r²SCAN single point with band energies (8 atoms, 300 k-points, bands at 460 k-points): 10 s on 16 vCPUs (AMD EPYC).", "Together these used 15 vCPU-minutes."]}}